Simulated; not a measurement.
{"formula": "CsBeBr3", "space_group": "C2/m", "property": "band gap", "method": {"name": "HSE06, without phonons or spin–orbit coupling, but for the values that name the coupling", "program": "dft"}, "notes": ["HSE06's band edges were sought on its k-mesh, at points where the ground state's bands lie at or near their edges, and where its own levels pointed to a narrower gap. So a place that symmetry doesn't fix is usually taken from those bands, and is only rough.", "Coordinates of k are in the reciprocal axes of the conventional cell."], "structure": {"cell": {"a": 11.577, "b": 9.503, "c": 5.777, "beta": 90.73}, "sites": [["Cs", "4i", 0.1735, 0, 0.7247], ["Be", "4g", 0, 0.3457, 0], ["Br", "4i", 0.3961, 0, 0.2051], ["Br", "8j", 0.1076, 0.2205, 0.2238]], "relaxed_in": "r²SCAN+rVV10", "starting_structure": "a guess, made by putting other elements into another crystal's structure, and relaxing or resizing it with learned potentials"}, "values": {"band_gap_eV": 6.16, "gap_type": "indirect", "valence_top_at": "near k = (0.32, 0, 0.27)", "conduction_bottom_at": "Γ", "least_direct_gap_eV": 6.19, "least_direct_gap_at": "Γ", "band_gap_with_spin_orbit_eV": 6.09}, "ground_state": {"method": "r²SCAN+rVV10", "program": "dft", "energy_above_hull_meV_per_atom": 0, "band_gap_eV": 5.58, "magnetic_order": "none"}, "notes_on_the_results": {"notes": ["The gap with spin–orbit coupling is HSE06's, less the 0.07 eV that the coupling takes from the gap in r²SCAN on this structure."], "on_the_method": {"known_error": "In our tests on 19 halides to which it gave over 6 eV, HSE06 was 2 eV narrower than the measured gap on average."}}, "run_times": {"this_property": ["HSE06 single point with band energies (10 atoms, 16 k-points, bands at 3 k-points): 6 s on 16 vCPUs (AMD EPYC).", "r²SCAN single point, 2 runs (10 atoms): 7 s (30 k-points) and 15 s (120 k-points) on 4 vCPUs.", "r²SCAN single point with band energies (10 atoms, 30 k-points, bands at 76 k-points): 5 s on 16 vCPUs (AMD EPYC).", "r²SCAN single point with band energies, 2 runs (10 atoms, 30 k-points): 7 s (bands at 15 k-points) and 11 s (bands at 39 k-points) on 4 vCPUs (AMD EPYC).", "r²SCAN+SOC single point with band energies (10 atoms, 30 k-points, with a search for the band edges over many further k-points): 9 s on 16 vCPUs (AMD EPYC).", "Together these used 8.0 vCPU-minutes.", "Of these, the runs added for a study of the band edges with spin–orbit coupling (methods run: r²SCAN, r²SCAN+SOC) used 6.4 vCPU-minutes.", "A calculation may also rest on runs that weren't added for it."]}}